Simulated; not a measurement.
{"formula": "YHf2Co2", "space_group": "I4/mmm", "property": "optical response and colour of a metal", "method": {"name": "r²SCAN", "program": "dft", "known_error": "In our tests on 21 metals, its reflectance near 633 nm missed the measured one by 4 percentage points in the median, but by 19 to 28 in copper, TiN and AuAl₂, and in an earlier test by 38 in VN."}, "notes": ["The spectrum is that of independent particles, without local fields or spin–orbit coupling. The free electrons' damping isn't calculated, but taken as 0.1 eV. The transitions between bands are smeared by 0.1 eV, and their lifetimes, which would smooth peaks and dips, are left out.", "A reflectance is a flat surface's at normal incidence, and the colour is that of its mirror reflection in daylight. They and ε are means over polarisations. The film is free-standing and has that mean ε, and the sunlight is AM1.5G. The sphere is far smaller than the wavelength, and a value for a range is a mean over photon energy. The dip is the lowest clear local minimum from 390 to 750 nm, and its place is only rough.", "The lowest plasmon is taken as the first energy at which ε₁ rises through zero with an ε₂ under 2, or under 5 if that zero is sharp. The strongest peak of energy loss can lie far higher. Over 8 eV ε₁ often grazes zero, so the plasmon can be many eV wide, and another zero could have counted. Its energy hasn't been tested against measurement.", "The remaining notes are on the crystal's structure and ground state.", "r²SCAN puts the magnetic metals Cr, Fe and Co too low in energy beside many of their compounds, so one that has been made can seem unstable, most of all where that element is among its competing phases."], "values": {"unscreened_plasma_energy_of_free_electrons_eV": 3.67, "least_unscreened_plasma_energy_over_polarisations_eV": 3.5, "polarisation_of_plasmon_and_onset": "along c", "lowest_plasmon_eV": 12.27, "interband_onset_eV": null, "reflectance_percent": {"450 nm": 51, "550 nm": 56, "633 nm": 49, "650 nm": 49}, "permittivity_at_633_nm": {"ε1": 8.2, "ε2": 19}, "dip_in_reflectance": {"wavelength_nm": 650, "reflectance_percent": 49}, "interband_ε2": {"0.5 eV": 38, "0.75 eV": 37, "1 eV": 23, "1.25 eV": 25, "1.5 eV": 22, "2 eV": 20, "3 eV": 16, "5 eV": 9.5}, "colour_CIELAB": {"L*": 79, "a*": -4, "b*": 2, "C*": 5}, "sunlight_absorbed_by_an_opaque_piece_percent": 46, "daylight_through_a_10_nm_film_percent": 19, "width_of_hyperbolic_range_eV": 0.0, "absorption_of_a_small_sphere_in_water_um2_per_um3": {"400 to 700 nm": 13, "700 to 1350 nm": 5.1}, "mean_interband_ε2_from_800_to_2500_nm": 29}, "structure": {"cell": {"a": 4.348, "c": 10.062}, "sites": [["Y", "2a", 0, 0, 0], ["Hf", "4d", 0, 0.5, 0.25], ["Co", "4e", 0, 0, 0.3909]], "relaxed_in": "r²SCAN", "starting_structure": "a calculated one from the Open Quantum Materials Database"}, "ground_state": {"method": "r²SCAN", "program": "dft", "energy_above_hull_meV_per_atom": 192, "magnetic_order": "none"}, "notes_on_the_results": {"notes": ["The free electrons' plasma energy is 3.67 eV (3.5 across c and 4.0 along c). The plasmon is given for light polarised along c, where the crystal conducts best. That polarisation's ε₁ first rises through zero at 1.60 eV, but with an ε₂ of 23 that is too damped to count as a plasmon. The lowest zero that is sharp, or has little loss, is the plasmon at 12.27 eV.", "Up to 8 eV, the mean ε₂ of the transitions between bands has local peaks of 41 at 0.6 eV and 25 at 2.2 eV. For light polarised along c, the ε₂ of the transitions between bands is already over 1 at 0.3 eV, the lowest energy that is looked at, so no onset is given. A clear window, in which it stays under 1 just above the plasmon, is looked for only where the plasmon lies under 5 eV.", "At 633 nm, depending on the polarisation, it reflects 46% across c and 55% along c, a contrast of 8 points by the unrounded values.", "The absorption of a small sphere of it in water has no strong, clear peak between 0.5 and 5 eV, but rises to 58 μm² per μm³ by 5 eV. The sphere's plasmon needs ε₁ near −3.5 and a small ε₂.", "From 3.35 eV to 4.23 eV, ε₁ is negative for one polarisation and positive for another, and that is the widest of several such stretches. But to count as hyperbolic it has to be larger in size than ε₂ in both, and no such range is 0.05 eV wide. Within that stretch it comes nearest at 3.60 eV, where ε is 1.7 + 12i across c and −2.8 + 12i along c."]}, "run_times": {"this_property": ["r²SCAN single point with independent-particle optics (5 atoms, 600 k-points, 103 bands, k·p interpolation between the k-points): 64 s on 4 vCPUs (AMD EPYC)."]}}